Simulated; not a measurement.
{"formula": "C15H13FN2O", "space_group": "C2", "property": "relaxed structure and formation energy", "method": {"name": "r²SCAN+rVV10", "program": "dft", "known_error": "On molecular and organic crystals with hydrogen in our tests, none with a Hubbard U, it put 14 formation energies 0.1 eV per atom below their measured enthalpies, and made volumes 5% too small, on average. Its competing phases and elements may have used any of our builds. Put on one zero, their energies agreed within 0.13 meV per atom in nine of ten, but about one magnetic run in fifty ended in another state."}, "notes": ["The hull is built from a list of measured and predicted phases of these elements, in the same method. Most of those were relaxed by a learned potential and then loosely by DFT, which in a few left the potential's cell as it was.", "The formation energy leaves out zero-point energy, which matters with so much hydrogen, and in our tests those of compounds rich in N–H bonds lay 0.06 to 0.19 eV per atom below their measured enthalpies.", "The cohesive energy is relative to free atoms, and not to free molecules.", "An organic compound can lie far above the hull and still keep, since its bonds change only over high barriers.", "The groups are judged by their atoms' distances, and leave out bonds to metals.", "A label such as C1 counts that element's sites, in the structure's order.", "The formation energy is relative to graphite, H₂ molecules, O₂ molecules, N₂ molecules and F₂ molecules.", "Our list of phases has no other structure of this formula, so none was compared.", "In a crystal of molecules, the gap in r²SCAN+rVV10 was typically 35 to 45% narrower than by G₀W₀ in our tests."], "values": {"formation_energy_eV_per_atom": -0.143, "energy_above_hull_meV_per_atom": 225, "cohesive_energy_eV_per_atom": 5.12, "band_gap_eV": 3.16, "gap_is_direct": false, "least_direct_gap_eV": 3.19, "density_g_per_cm3": 1.41, "volume_Å3_per_atom": 9.42, "magnetic_order": "none", "covalent_groups_of_non_metals_per_formula_unit": {"C15H13FN2O": 1}, "dimensions_of_bonding": 0, "is_polar": true, "nearest_neighbours_Å": {"H–N": 1.01, "C–H": 1.08, "C–O": 1.24, "C–N": 1.28, "C–F": 1.35, "C–C": 1.38}, "neighbours": {"C1, C4, C5, C7, C8, C9, C10, C12 and C14": "1 H at 1.08 to 1.09 Å and 2 C at 1.38 to 1.40 Å (C–C–C 118 to 121°)", "C2": "1 F at 1.35 Å and 2 C at 1.38 and 1.39 Å", "C3 and C15": "3 C at 1.39 to 1.52 Å", "C6": "1 H at 1.10 Å, 1 N at 1.28 Å and 1 C at 1.46 Å (N–C–C 122°)", "C11": "1 H at 1.10 Å, 1 N at 1.45 Å and 2 C at 1.52 and 1.53 Å", "C13": "1 O at 1.24 Å, 1 N at 1.33 Å (O–C–N 125°) and 1 C at 1.53 Å", "H1, H2, H3, H4, H5, H6, H7, H8, H9, H12 and H13": "1 C at 1.08 to 1.10 Å", "H10": "1 N at 1.01 Å, facing 1 O at 2.34 Å (N–H···O 126°)", "H11": "1 N at 1.02 Å, facing 1 O at 1.85 Å (N–H···O 171°)", "O": "1 C at 1.24 Å", "N1": "2 C at 1.28 and 1.45 Å (116° apart)", "N2": "2 H at 1.01 and 1.02 Å (118° apart) and 1 C at 1.33 Å", "F": "1 C at 1.35 Å"}, "lowest_mixture_of_other_formulas": [{"formula": "C", "share_of_atoms": 0.438}, {"formula": "NH3·H2O", "space_group": "Pbca", "share_of_atoms": 0.219, "formation_energy_eV_per_atom": -0.675}, {"formula": "NH4F", "space_group": "P-43m", "share_of_atoms": 0.188, "formation_energy_eV_per_atom": -0.962, "structure_is_from": "our own calculations"}, {"formula": "CH4", "space_group": "I-43m", "share_of_atoms": 0.156, "formation_energy_eV_per_atom": -0.258, "structure_is_from": "the Materials Project"}], "energy_above_that_mixture_meV_per_atom": 225}, "structure": {"cell": {"a": 20.019, "b": 5.064, "c": 13.149, "beta": 115.23}, "sites": [["C", "4c", 0.0057, 0, 0.1328], ["C", "4c", 0.0257, 0.2555, 0.7416], ["C", "4c", 0.0215, 0.2141, 0.2068], ["C", "4c", 0.0552, 0.841, 0.8897], ["C", "4c", 0.0869, 0.1005, 0.7624], ["C", "4c", 0.0825, 0.3941, 0.2262], ["C", "4c", 0.1017, 0.8918, 0.8376], ["C", "4c", 0.1152, 0.8933, 0.4878], ["C", "4c", 0.1367, 0.721, 0.5788], ["C", "4c", 0.1595, 0.1088, 0.493], ["C", "4c", 0.1867, 0.5525, 0.2126], ["C", "4c", 0.2014, 0.7661, 0.675], ["C", "4c", 0.2086, 0.5827, 0.1151], ["C", "4c", 0.224, 0.1557, 0.5892], ["C", "4c", 0.2446, 0.9877, 0.6814], ["H", "4c", 0.0425, 0.966, 0.0931], ["H", "4c", 0.0666, 0.6751, 0.9469], ["H", "4c", 0.064, 0.8596, 0.4138], ["H", "4c", 0.0842, 0.5743, 0.2734], ["H", "4c", 0.1217, 0.1424, 0.72], ["H", "4c", 0.1026, 0.5516, 0.5748], ["H", "4c", 0.1492, 0.7667, 0.8547], ["H", "4c", 0.1439, 0.2445, 0.4229], ["H", "4c", 0.1669, 0.7474, 0.2243], ["H", "4c", 0.178, 0.2058, 0.0677], ["H", "4c", 0.2193, 0.3625, -0.0091], ["H", "4c", 0.218, 0.6297, 0.7453], ["H", "4c", 0.2424, 0.8266, 0.4069], ["O", "4c", 0.2362, 0.794, 0.1043], ["N", "4c", 0.1309, 0.3488, 0.1893], ["N", "4c", 0.1978, 0.3734, 0.0488], ["F", "4c", 0.0105, 0.4539, 0.6666]], "relaxed_in": "r²SCAN+rVV10", "before_relaxation": {"source": "a measured one from the Crystallography Open Database", "space_group": "C2", "cell": {"a": 20.316, "b": 5.205, "c": 13.536, "beta": 114.39}, "sites": [["C", "4c", 0.0112, 0, 0.1352], ["C", "4c", 0.0202, 0.2382, 0.7418], ["C", "4c", 0.0266, 0.2023, 0.2078], ["C", "4c", 0.0488, 0.8439, 0.8871], ["C", "4c", 0.0797, 0.0872, 0.7634], ["C", "4c", 0.0874, 0.3779, 0.2279], ["C", "4c", 0.0936, 0.8921, 0.8355], ["C", "4c", 0.1199, 0.8744, 0.4961], ["C", "4c", 0.1386, 0.7129, 0.5839], ["C", "4c", 0.1627, 0.0789, 0.5019], ["C", "4c", 0.19, 0.535, 0.2136], ["C", "4c", 0.2006, 0.76, 0.6775], ["C", "4c", 0.2108, 0.5606, 0.1175], ["C", "4c", 0.2241, 0.1298, 0.5948], ["C", "4c", 0.2429, 0.9717, 0.6839], ["H", "4c", 0.0416, 0.968, 0.1006], ["H", "4c", 0.0586, 0.7088, 0.9361], ["H", "4c", 0.0784, 0.8437, 0.4334], ["H", "4c", 0.0914, 0.5251, 0.2689], ["H", "4c", 0.1102, 0.1181, 0.729], ["H", "4c", 0.1097, 0.5718, 0.5808], ["H", "4c", 0.1339, 0.7889, 0.8505], ["H", "4c", 0.1505, 0.1871, 0.4422], ["H", "4c", 0.1704, 0.6996, 0.2242], ["H", "4c", 0.1822, 0.221, 0.0678], ["H", "4c", 0.2124, 0.3641, 0.0006], ["H", "4c", 0.2135, 0.6481, 0.7361], ["H", "4c", 0.2472, 0.771, 0.4029], ["O", "4c", 0.2369, 0.7657, 0.1046], ["N", "4c", 0.1343, 0.3359, 0.1915], ["N", "4c", 0.2006, 0.3587, 0.0547], ["F", "4c", 0.0052, 0.429, 0.6679]]}}, "measured": ["Measured at an unlisted temperature: a = 20.316 Å, b = 5.205 Å, c = 13.536 Å and β = 114.39° (George et al., Crystal Growth & Design, 2015; COD 4513405). The relaxed volume is 7.5% smaller. In the measured cell, the relaxed fractional coordinates put every atom but H within 0.18 Å of its measured place, and every H within 0.35 Å. A measured place of H is often rough, above all where it was found with X-rays, which hardly see H and put it too near the atom that it is bonded to."], "notes_on_the_results": {"notes": ["DFT reaches this structure both by itself and after a learned potential has taken the relaxation's first steps. No distortion of lower symmetry was looked for, except any that an order of spins or orbitals brings, so the crystal may be unstable against one.", "Its volume ends 8% smaller than in the measured structure from which it began. The calculation leaves out thermal and zero-point expansion.", "The strongest bonds, judged by their lengths, form separate C₁₅H₁₃ON₂F groups, and the shortest contact between those is H–O at 1.85 Å. Between atoms other than H it is O–N at 2.87 Å.", "The NH₄F in the mixture lies 11 meV per atom below a measured form, which is in space group P6_3mc (COD 2107259).", "No moments survive from a start with parallel spins.", "The band gap is indirect, from the zone-boundary point k = (0.5, 0.5, 0) to the zone-boundary point k = (1, 0, 0). The least direct gap lies at the zone-boundary point k = (1, 0, 0). Here k is in the reciprocal axes of the conventional cell."]}, "run_times": {"relaxation_and_ground_state": ["The learned potential PET-MAD, first guess at the structure, which DFT may not use (64 atoms): 40 s on 4 vCPUs (Intel Xeon).", "r²SCAN+rVV10 single point, 2 runs (64 atoms, 24 k-points, spin-polarised): 17 to 24 s each on 16 vCPUs (AMD EPYC).", "r²SCAN+rVV10 relaxation, 4 runs (64 atoms): from 20 s (81 k-points, 2 steps) to 1.9 min (24 k-points, 15 steps) on 16 vCPUs, summing to 3.1 min.", "r²SCAN+rVV10 single point with band energies, 2 runs (64 atoms, 24 k-points): 20 s (bands at 25 k-points) and 21 s (bands at 36 k-points) on 16 vCPUs (AMD EPYC).", "Together these used 74 vCPU-minutes."]}}